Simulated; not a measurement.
{"material": "amorphous Zn₀.₇Zr₀.₃O₀.₇₉N₀.₃₄ on GaN", "family": "amorphous insulators on GaN and silicon carbide", "design": {"channel": "GaN", "host": "Zn", "guest": "Zr", "share": 0.3, "nitrogen": 0.3}, "what": "one cell of amorphous Zn₀.₇Zr₀.₃O₀.₇₉N₀.₃₄", "formula": "Zn42Zr18N20O48", "method": "Quenched from the melt with the learned potential PET-MAD, which also gave the vibrations, and relaxed with its cell in r²SCAN (our DFT code). The gap with vibrations is from one snapshot, so its difference from the gap at rest is noisy. A gap is at Γ. It passes over one filled level for every 20 anions, and up to as many empty ones that are spread over fewer than ten atoms. The optical permittivity is from r²SCAN in VASP.", "check_against_measurements": {"summary": "Barriers for holes were compared with 18 photoemission values from three groups, mostly of simple oxides on GaN. A change of insulator within one group's values was 0.63 eV off, against 1.03 eV for predicting no change, but among the metal oxides alone it was hardly better than predicting no change. Barriers for electrons failed the same check (1.6 eV off, no better than no change), and oxynitrides, the interface's own dipole and the other properties are unchecked.", "properties": {"barrier for holes": {"bar": "missed, with an error in a change of 0.63 eV, where 0.5 was allowed and predicting no change gives 1.03", "least_change_taken_as_resolved": "0.65 eV"}}, "failed": {"barrier for electrons": "an error in a change of 1.63 eV, against a bar of 0.50 and 1.60 for predicting no change"}}, "known_limit": "Against 12 measured cases on GaN and SiC, ten of this method's conduction edges were within about 0.8 eV, as often high as low. MgO's was about 3 eV too low, and that of an oxide of Al and Ti 1.5 eV too high. So a change in the barrier for electrons between insulators was no better than predicting none.", "caveats": ["By our own rule, a cell is partly crystallised if its cations' strongest Bragg peak is over half a perfect crystal's. Glassy ones have 0.15 to 0.4 of it, and some lie between.", "The hybrid's gaps of these glasses can miss those of real films by about 2 eV either way. Silica's is 9.9 eV against a measured 8.9 (Afanas'ev and Stesmans, 2000), and MgO's barriers on GaN are 2.3 eV for holes and 0.1 for electrons, against a measured 1.2 and 2.8 (Supardan and colleagues, 2019)."], "quench_ps": 14.7, "partly_crystallised": false, "density_g_cm3": 5.177, "optical_permittivity_zz": 4.721, "gap_ev": {"r2scan": 2.037, "hse06": 2.938, "dielectric_dependent_pbe0": 3.362, "dielectric_dependent_pbe0_with_vibrations": 3.163}, "cations": {"Zn": {"anions_around": 3.667, "median_bond_angstrom": 2.005}, "Zr": {"anions_around": 5.944, "median_bond_angstrom": 2.145}}, "largest_force_left_ev_angstrom": 0.044, "structure_from_learned_potential": {"lattice_angstrom": [[12.059, 0.0, 0.0], [0.0, 12.059, 0.0], [0.0, 0.0, 12.059]], "sites_fractional": [["O", 0.7433, 0.8224, 0.6211], ["O", 0.3583, 0.0849, 0.851], ["O", 0.7917, 0.5706, 0.7444], ["O", 0.7134, 0.4155, 0.2459], ["Zn", 0.4275, 0.7491, 0.6253], ["O", 0.9031, 0.3671, 0.1101], ["Zr", 0.7791, 0.4432, 0.6054], ["Zn", 0.2653, 0.5081, 0.2018], ["Zn", 0.6898, 0.6736, 0.6662], ["O", 0.6965, 0.0376, 0.5816], ["Zr", 0.208, 0.348, 0.4147], ["O", 0.7314, 0.152, 0.2855], ["Zr", 0.4144, 0.1444, 0.3115], ["Zn", 0.1857, 0.9302, 0.3619], ["O", 0.0473, 0.5762, 0.7206], ["Zn", 0.607, 0.1738, 0.6094], ["N", 0.8035, 0.4805, 0.4502], ["O", 0.1269, 0.7539, 0.82], ["O", 0.5185, 0.0642, 0.0442], ["Zn", 0.1929, 0.8845, 0.0022], ["N", 0.5376, 0.804, 0.1988], ["Zr", 0.9328, 0.5114, 0.8393], ["O", 0.9282, 0.7345, 0.4393], ["Zn", 0.9999, 0.5023, 0.1113], ["O", 0.051, 0.0065, 0.4292], ["Zn", 0.5986, 0.766, 0.8765], ["Zn", 0.0665, 0.9051, 0.8135], ["Zr", 0.4438, 0.4409, 0.9699], ["Zr", 0.7009, 0.2975, 0.3814], ["N", 0.4148, 0.537, 0.1171], ["O", 0.5423, 0.254, 0.2499], ["Zn", 0.2079, 0.2463, 0.1655], ["Zn", 0.5062, 0.9382, 0.1336], ["O", 0.5804, 0.5872, 0.2616], ["N", 0.6908, 0.7912, 0.9975], ["Zr", 0.7673, 0.5761, 0.3063], ["O", 0.336, 0.3743, 0.2746], ["Zn", 0.7879, 0.8047, 0.4636], ["Zn", 0.5417, 0.4007, 0.7035], ["O", 0.9686, 0.1157, 0.1642], ["O", 0.8043, 0.4086, 0.9055], ["N", 0.4379, 0.6715, 0.4731], ["O", 0.1776, 0.2509, 0.7874], ["Zn", 0.1996, 0.1105, 0.8636], ["O", 0.1141, 0.2775, 0.2866], ["Zn", 0.8081, 0.677, 0.0311], ["Zr", 0.1922, 0.3663, 0.9397], ["N", 0.4862, 0.2619, 0.6668], ["O", 0.3342, 0.1466, 0.1686], ["Zn", 0.0804, 0.6935, 0.9725], ["N", 0.7984, 0.928, 0.3416], ["Zn", 0.2066, 0.7297, 0.2122], ["O", 0.7222, 0.2899, 0.559], ["Zn", 0.8812, 0.2719, 0.9742], ["O", 0.7305, 0.9997, 0.1162], ["Zn", 0.6896, 0.5318, 0.87], ["Zn", 0.3918, 0.2352, 0.7915], ["Zr", 0.8331, 0.9789, 0.68], ["N", 0.4441, 0.9074, 0.6381], ["O", 0.2089, 0.0306, 0.6524], ["O", 0.134, 0.231, 0.5097], ["N", 0.1162, 0.9934, 0.9316], ["N", 0.3138, 0.011, 0.3901], ["N", 0.8942, 0.266, 0.3866], ["Zn", 0.4255, 0.6097, 0.802], ["Zn", 0.3899, 0.1546, 0.0104], ["O", 0.3432, 0.2282, 0.4414], ["O", 0.1533, 0.2203, 0.0201], ["Zn", 0.0605, 0.7344, 0.6592], ["Zn", 0.2015, 0.6075, 0.7875], ["O", 0.6198, 0.5153, 0.6191], ["N", 0.9284, 0.3699, 0.6673], ["O", 0.9831, 0.8813, 0.6786], ["Zn", 0.0342, 0.0989, 0.0219], ["Zr", 0.5571, 0.6644, 0.0942], ["O", 0.3204, 0.6349, 0.6738], ["Zn", 0.9576, 0.8861, 0.3595], ["Zn", 0.8502, 0.0393, 0.2269], ["Zn", 0.9502, 0.4195, 0.3963], ["N", 0.2083, 0.7455, 0.0586], ["O", 0.7807, 0.9882, 0.826], ["O", 0.5518, 0.7125, 0.7385], ["O", 0.9483, 0.549, 0.2706], ["Zr", 0.279, 0.6022, 0.4941], ["O", 0.6893, 0.6835, 0.42], ["O", 0.7342, 0.2307, 0.0411], ["Zn", 0.6, 0.9017, 0.6199], ["Zn", 0.2497, 0.1108, 0.5179], ["O", 0.5673, 0.8881, 0.4401], ["Zn", 0.4024, 0.9405, 0.4922], ["Zn", 0.0596, 0.0184, 0.5948], ["O", 0.3246, 0.4427, 0.5093], ["N", 0.2252, 0.6163, 0.3204], ["Zr", 0.632, 0.149, 0.1378], ["Zr", 0.6598, 0.0248, 0.3948], ["O", 0.1567, 0.4493, 0.0913], ["N", 0.9381, 0.1152, 0.648], ["N", 0.6794, 0.56, 0.0287], ["O", 0.5807, 0.1694, 0.4438], ["N", 0.9502, 0.606, 0.9839], ["O", 0.5393, 0.4844, 0.8348], ["O", 0.7869, 0.7039, 0.199], ["O", 0.9541, 0.1696, 0.8887], ["N", 0.0946, 0.4808, 0.457], ["Zn", 0.3497, 0.9913, 0.7263], ["Zn", 0.5306, 0.5406, 0.4902], ["Zn", 0.7358, 0.94, 0.9649], ["O", 0.465, 0.6906, 0.9512], ["Zn", 0.0393, 0.4662, 0.602], ["N", 0.2928, 0.519, 0.8918], ["Zr", 0.4976, 0.4239, 0.2367], ["O", 0.0954, 0.815, 0.3025], ["O", 0.5489, 0.4029, 0.4111], ["N", 0.362, 0.2989, 0.9419], ["O", 0.1426, 0.6998, 0.5263], ["O", 0.5419, 0.0362, 0.2685], ["Zn", 0.9494, 0.2652, 0.2252], ["Zn", 0.3139, 0.636, 0.0107], ["O", 0.5591, 0.3653, 0.0787], ["Zr", 0.0132, 0.2415, 0.7534], ["Zn", 0.0285, 0.1637, 0.3961], ["Zn", 0.8899, 0.2339, 0.5499], ["Zn", 0.4436, 0.3226, 0.5207], ["Zn", 0.7148, 0.8472, 0.1897], ["Zr", 0.7299, 0.4038, 0.0724], ["Zr", 0.054, 0.6431, 0.3803], ["Zr", 0.5452, 0.7391, 0.3575], ["O", 0.0356, 0.3877, 0.8744]]}, "structure_after_r2scan": {"lattice_angstrom": [[11.936, -0.061, -0.004], [-0.061, 12.231, -0.032], [-0.004, -0.032, 11.945]], "sites_fractional": [["O", 0.7421, 0.8244, 0.6243], ["O", 0.3557, 0.0896, 0.8545], ["O", 0.7933, 0.5701, 0.743], ["O", 0.7173, 0.4172, 0.2515], ["Zn", 0.4219, 0.7493, 0.6247], ["O", 0.9047, 0.3654, 0.1054], ["Zr", 0.7807, 0.4442, 0.6046], ["Zn", 0.2668, 0.5127, 0.204], ["Zn", 0.6905, 0.6698, 0.658], ["O", 0.6913, 0.0378, 0.584], ["Zr", 0.2098, 0.3475, 0.4131], ["O", 0.7328, 0.1433, 0.2899], ["Zr", 0.4186, 0.1408, 0.3145], ["Zn", 0.1859, 0.9328, 0.3578], ["O", 0.046, 0.5767, 0.7199], ["Zn", 0.6021, 0.1738, 0.6089], ["N", 0.8241, 0.5043, 0.4621], ["O", 0.1255, 0.7575, 0.8179], ["O", 0.5208, 0.0588, 0.0428], ["Zn", 0.1906, 0.8863, 0.0012], ["N", 0.5423, 0.802, 0.2003], ["Zr", 0.9345, 0.5098, 0.839], ["O", 0.9272, 0.7386, 0.4329], ["Zn", 0.999, 0.5025, 0.1116], ["O", 0.0493, 0.011, 0.4221], ["Zn", 0.6016, 0.7618, 0.8715], ["Zn", 0.0688, 0.9093, 0.8092], ["Zr", 0.4431, 0.4439, 0.9696], ["Zr", 0.6939, 0.289, 0.374], ["N", 0.4161, 0.5399, 0.1187], ["O", 0.5522, 0.2527, 0.247], ["Zn", 0.2095, 0.2334, 0.1664], ["Zn", 0.5062, 0.9326, 0.1321], ["O", 0.5822, 0.5861, 0.2654], ["N", 0.6927, 0.7852, 0.9963], ["Zr", 0.7697, 0.5796, 0.3126], ["O", 0.3361, 0.378, 0.2754], ["Zn", 0.7876, 0.8063, 0.4668], ["Zn", 0.5434, 0.397, 0.7052], ["O", 0.9653, 0.1174, 0.1628], ["O", 0.8031, 0.4078, 0.903], ["N", 0.4338, 0.6681, 0.4744], ["O", 0.1876, 0.2501, 0.7847], ["Zn", 0.1983, 0.1182, 0.8814], ["O", 0.1158, 0.2731, 0.2856], ["Zn", 0.8131, 0.6762, 0.0348], ["Zr", 0.191, 0.3701, 0.9453], ["N", 0.482, 0.2612, 0.6686], ["O", 0.3406, 0.1457, 0.1683], ["Zn", 0.0821, 0.6956, 0.9718], ["N", 0.7955, 0.9258, 0.344], ["Zn", 0.2105, 0.7344, 0.2114], ["O", 0.7186, 0.2915, 0.5504], ["Zn", 0.8752, 0.2718, 0.9633], ["O", 0.7356, 0.9956, 0.1173], ["Zn", 0.6926, 0.5343, 0.8724], ["Zn", 0.3719, 0.2412, 0.7868], ["Zr", 0.8317, 0.9796, 0.6814], ["N", 0.4388, 0.9049, 0.6447], ["O", 0.2075, 0.0291, 0.6483], ["O", 0.1322, 0.2356, 0.5142], ["N", 0.112, 0.9944, 0.9334], ["N", 0.3147, 0.0136, 0.3908], ["N", 0.891, 0.271, 0.3819], ["Zn", 0.4272, 0.606, 0.7982], ["Zn", 0.3992, 0.1579, 0.0077], ["O", 0.3421, 0.2292, 0.4399], ["O", 0.1503, 0.2211, 0.0197], ["Zn", 0.0569, 0.735, 0.6612], ["Zn", 0.1991, 0.6086, 0.7892], ["O", 0.6184, 0.5113, 0.6166], ["N", 0.9296, 0.3661, 0.6635], ["O", 0.9815, 0.8825, 0.6759], ["Zn", 0.0241, 0.0991, 0.0181], ["Zr", 0.5631, 0.6636, 0.0949], ["O", 0.3166, 0.6334, 0.6739], ["Zn", 0.9572, 0.8849, 0.3564], ["Zn", 0.855, 0.0366, 0.2344], ["Zn", 0.9529, 0.4203, 0.3947], ["N", 0.2131, 0.7499, 0.0561], ["O", 0.7834, 0.9894, 0.8302], ["O", 0.5518, 0.7095, 0.7324], ["O", 0.9489, 0.5495, 0.2685], ["Zr", 0.2725, 0.5986, 0.4966], ["O", 0.6875, 0.6842, 0.4284], ["O", 0.7308, 0.2321, 0.0397], ["Zn", 0.5962, 0.8984, 0.6239], ["Zn", 0.2471, 0.1153, 0.5177], ["O", 0.5637, 0.8846, 0.4437], ["Zn", 0.3941, 0.941, 0.4996], ["Zn", 0.0572, 0.0166, 0.5899], ["O", 0.3276, 0.4431, 0.51], ["N", 0.2253, 0.6236, 0.3198], ["Zr", 0.6391, 0.1376, 0.1363], ["Zr", 0.6562, 0.0189, 0.3992], ["O", 0.1563, 0.4517, 0.0923], ["N", 0.9362, 0.1154, 0.6431], ["N", 0.6877, 0.5584, 0.0343], ["O", 0.5719, 0.1625, 0.4415], ["N", 0.9537, 0.6041, 0.9835], ["O", 0.5425, 0.4844, 0.8346], ["O", 0.7869, 0.7052, 0.2037], ["O", 0.9575, 0.1745, 0.8809], ["N", 0.1019, 0.4828, 0.4548], ["Zn", 0.346, 0.9932, 0.7322], ["Zn", 0.5202, 0.5349, 0.492], ["Zn", 0.7395, 0.9308, 0.9659], ["O", 0.4699, 0.6859, 0.9498], ["Zn", 0.0395, 0.4667, 0.6], ["N", 0.2934, 0.5205, 0.8908], ["Zr", 0.4986, 0.4248, 0.2361], ["O", 0.0954, 0.8174, 0.2997], ["O", 0.5484, 0.4, 0.4097], ["N", 0.3607, 0.3019, 0.9469], ["O", 0.1378, 0.6987, 0.5274], ["O", 0.5418, 0.0316, 0.2672], ["Zn", 0.9496, 0.2664, 0.2218], ["Zn", 0.3174, 0.6387, 0.0115], ["O", 0.5587, 0.3733, 0.0787], ["Zr", 0.0213, 0.2409, 0.7431], ["Zn", 0.0251, 0.1673, 0.3977], ["Zn", 0.8836, 0.2341, 0.5476], ["Zn", 0.4429, 0.3226, 0.5224], ["Zn", 0.7161, 0.8472, 0.1999], ["Zr", 0.7319, 0.4031, 0.0759], ["Zr", 0.0531, 0.6453, 0.379], ["Zr", 0.5428, 0.7351, 0.3614], ["O", 0.0399, 0.388, 0.8682]]}, "run_times": ["r²SCAN and HSE06 on the channel's crystal in our DFT code (4 atoms): 11 s on 16 vCPUs (Intel Xeon).", "melt, quench and vibrations of the glass with PET-MAD, 6 runs (128 atoms): 3,413 to 4,188 s each on 4 vCPUs (AMD EPYC).", "r²SCAN relaxation of the glass in our DFT code, 6 runs (128 atoms): 223 to 521 s each on 16 vCPUs (AMD EPYC).", "levels of the glass in our DFT code, once with HSE06 and twice with dielectric-dependent PBE0, 6 runs (128 atoms): 466 to 621 s each on 16 vCPUs (AMD EPYC).", "melt and quench of the insulator on the channel with PET-MAD, 10 runs (310 atoms): 1,434 to 2,290 s each on 16 vCPUs (AMD EPYC).", "r²SCAN relaxation of the stack in our DFT code, 10 runs (400 atoms): 517 to 1,335 s each on 16 vCPUs (AMD EPYC, Intel Xeon)."]}